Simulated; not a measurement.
{"formula": "Hf2NbRu3", "space_group": "P4/mmm", "property": "relaxed structure and formation energy", "method": {"name": "r²SCAN", "program": "dft", "known_error": "On alloys and other crystals with few anions or none in our tests, it missed measured formation enthalpies by 0.05 eV per atom and volumes by 1.5% on average. Its competing phases and elements may have used any of our builds. Put on one zero, their energies agreed within 0.13 meV per atom in nine of ten, but about one magnetic run in fifty ended in another state."}, "notes": ["A learned potential took the relaxation's first steps, and DFT finished it. No distortion of lower symmetry was looked for, except any that an order of spins or orbitals brings, so the crystal may be unstable against one.", "The values with spin–orbit coupling rest on a further run, with no atom moved. All the others leave it out.", "The hull is built from a list of measured and predicted phases of these elements, in the same method. Most of those were relaxed by a learned potential and then loosely by DFT, which in a few left the potential's cell as it was.", "In our tests the cohesive energies of 22 transition metals missed by 0.4 eV per atom on average, and a compound carries its elements' errors in proportion.", "The states at the Fermi level are averaged over about 0.1 eV.", "A label such as Ru1 counts that element's sites, in the structure's order.", "The formation energy is relative to hcp Hf, bcc Nb and hcp Ru.", "Our list of phases has no other structure of this formula, so none was compared."], "values": {"formation_energy_eV_per_atom": -0.645, "energy_above_hull_meV_per_atom": 34, "cohesive_energy_eV_per_atom": 6.99, "band_gap_eV": 0.0, "states_at_fermi_level_per_eV_per_atom": 0.57, "unenhanced_sommerfeld_coefficient_mJ_per_K2_per_mol_of_atoms": 1.33, "density_g_per_cm3": 12.67, "volume_Å3_per_atom": 16.45, "magnetic_order": "none", "formation_energy_with_spin_orbit_eV_per_atom": -0.652, "band_gap_with_spin_orbit_eV": 0.0, "states_at_fermi_level_with_spin_orbit_per_eV_per_atom": 0.57, "dimensions_of_bonding": 3, "is_polar": false, "nearest_neighbours_Å": {"Nb–Ru": 2.76, "Hf–Ru": 2.78}, "neighbours": {"Hf": "8 Ru (4 at 2.78 and 4 at 2.79 Å), 1 Nb at 3.19 Å and 5 Hf (4 at 3.20 and 1 at 3.24 Å)", "Nb": "8 Ru at 2.76 Å, 2 Hf at 3.19 Å and 4 Nb at 3.20 Å", "Ru1": "8 Hf at 2.79 Å and 6 Ru (4 at 3.20 and 2 at 3.24 Å)", "Ru2": "4 Nb at 2.76 Å, 4 Hf at 2.78 Å and 6 Ru (1 at 3.14, 4 at 3.20 and 1 at 3.24 Å)"}, "lowest_mixture_of_other_formulas": [{"formula": "HfRu", "space_group": "Pm-3m", "share_of_atoms": 0.667, "formation_energy_eV_per_atom": -0.864, "structure_is_from": "the Materials Project"}, {"formula": "NbRu", "space_group": "Immm", "share_of_atoms": 0.333, "formation_energy_eV_per_atom": -0.309, "structure_is_by_analogy": true}], "energy_above_that_mixture_meV_per_atom": 34}, "structure": {"cell": {"a": 3.203, "c": 9.622}, "sites": [["Hf", "2g", 0, 0, 0.3316], ["Nb", "1a", 0, 0, 0], ["Ru", "1d", 0.5, 0.5, 0.5], ["Ru", "2h", 0.5, 0.5, 0.1633]], "relaxed_in": "r²SCAN", "before_relaxation": {"source": "a calculated one from the Alexandria database", "space_group": "P4/mmm", "cell": {"a": 3.217, "c": 9.676}, "sites": [["Hf", "2g", 0, 0, 0.3316], ["Nb", "1a", 0, 0, 0], ["Ru", "1d", 0.5, 0.5, 0.5], ["Ru", "2h", 0.5, 0.5, 0.1643]]}}, "notes_on_the_results": {"notes": ["Weak moments appear on a coarse mesh of k-points, but not on the finest."]}, "run_times": {"relaxation_and_ground_state": ["The learned potential PET-MAD, first guess at the structure, which DFT may not use (6 atoms): 12 s on 4 vCPUs (AMD EPYC).", "r²SCAN single point, 15 runs: from 6 s (6 atoms, 324 k-points, light settings) to 44 s (12 atoms, 200 k-points, spin-polarised, light settings) on 4 vCPUs, summing to 5.8 min.", "r²SCAN relaxation, 3 runs (6 atoms): from 8 s (864 k-points, 4 steps) to 16 s (384 k-points, spin-polarised, 6 steps) on 16 vCPUs (AMD EPYC), summing to 37 s.", "r²SCAN single point with band energies (6 atoms, 432 k-points, bands at 211 k-points): 24 s on 4 vCPUs (AMD EPYC).", "r²SCAN single point with density of states (6 atoms, 243 k-points, 1,944-point k-mesh for the density of states): 12 s on 4 vCPUs (AMD EPYC).", "r²SCAN+SOC single point with density of states (6 atoms, 243 k-points, 1,944-point k-mesh for the density of states): 17 s on 16 vCPUs (AMD EPYC).", "Together these used 41 vCPU-minutes."]}}